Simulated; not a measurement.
{"formula": "Na2LiTiCl6", "space_group": "P1", "property": "relaxed structure and formation energy", "method": {"name": "r²SCAN+U (U = 1.4 eV on Ti)", "program": "dft", "known_error": "On oxides and halides with a U in our tests, it missed measured formation enthalpies by 0.03 eV per atom and volumes by 1% on average. Its competing phases and elements may have used any of our builds. Put on one zero, their energies agreed within 0.13 meV per atom in nine of ten, but about one magnetic run in fifty ended in another state."}, "notes": ["A learned potential took the relaxation's first steps, and DFT finished it. No distortion of lower symmetry was looked for, except any that an order of spins or orbitals brings, so the crystal may be unstable against one.", "The hull is built from a list of measured and predicted phases of these elements, in the same method. Most of those were relaxed by a learned potential and then loosely by DFT, which in a few left the potential's cell as it was.", "The energies of the metals with a U, and of O₂, F₂ and Cl₂, each have a shift that is fitted to measured formation enthalpies.", "A label such as Na1 counts that element's sites, in the structure's order.", "The formation energy is relative to bcc Na, bcc Li, Ti's fitted energy and Cl₂'s fitted energy.", "Our list of phases has no other structure of this formula, so none was compared.", "In our tests on five chlorides and bromides, the gap in r²SCAN with a U was up to 1.5 eV too narrow.", "r²SCAN+U can choose the wrong magnetic order, or give one to a crystal that really has none.", "A U can give moments to a compound with one d electron that really has none, as it does the metal SrVO₃, and VO₂, whose ions really pair.", "With a U, an order of the d orbitals can distort a crystal far more than it really does."], "caution": "Some of these results are doubtful; see the notes after them.", "structure": {"cell": {"a": 6.665, "b": 6.669, "c": 6.976, "alpha": 61.63, "beta": 61.74, "gamma": 60.23}, "sites": [["Na", "1a", 0, 0, 0], ["Na", "1a", 0.494, 0.4877, 0.5257], ["Li", "1a", 0.2117, 0.2064, 0.3727], ["Ti", "1a", 0.6978, 0.6951, 0.9085], ["Cl", "1a", 0.0478, 0.822, 0.6763], ["Cl", "1a", 0.3412, 0.5715, 0.1624], ["Cl", "1a", 0.4469, 0.0485, 0.6754], ["Cl", "1a", 0.5708, 0.9232, 0.1641], ["Cl", "1a", 0.8286, 0.4488, 0.6753], ["Cl", "1a", 0.9264, 0.3367, 0.1665]], "relaxed_in": "r²SCAN+U (U = 1.4 eV on Ti)", "before_relaxation": {"source": "a calculated one from the Alexandria database", "space_group": "R3", "cell": {"a": 6.745, "c": 17.607}, "sites": [["Na", "3a", 0, 0, 0], ["Na", "3a", 0, 0, 0.4921], ["Li", "3a", 0, 0, 0.2133], ["Ti", "3a", 0, 0, 0.6993], ["Cl", "9b", 0.0112, 0.3979, 0.4425], ["Cl", "9b", 0.0659, 0.7111, 0.2812]]}}, "values": {"formation_energy_eV_per_atom": -1.99, "energy_above_hull_meV_per_atom": 13, "band_gap_eV": 1.77, "gap_is_direct": false, "least_direct_gap_eV": 1.79, "density_g_per_cm3": 2.31, "volume_Å3_per_atom": 22.51, "magnetic_order": "ferromagnetic", "kind_of_order_is_decided_in_this_method": false, "net_moment_μB_per_formula_unit": 1.0, "dimensions_of_bonding": 3, "is_polar": true, "nearest_neighbours_Å": {"Ti–Cl": 2.42, "Li–Cl": 2.49, "Na–Cl": 2.73}, "neighbours": {"Na1": "6 Cl at 2.73 to 2.85 Å [NaCl₆ octahedron, angles 76 to 109°]", "Na2": "6 Cl at 2.73 to 2.89 Å [NaCl₆ octahedron, angles 72 to 111°]", "Li": "6 Cl at 2.49 to 2.77 Å [LiCl₆ octahedron, uneven bonds, angles 83 to 99°]", "Ti": "6 Cl at 2.42 to 2.48 Å [TiCl₆ octahedron]", "Cl1, Cl2, Cl3, Cl4, Cl5 and Cl6": "1 Ti at 2.42 to 2.48 Å, 2 Na at 2.73 to 2.89 Å and 1 Li at 2.49 to 2.77 Å"}, "shortest_distances_of_other_pairs_Å": {"Na–Ti": 3.6, "Na–Li": 3.66}, "lowest_mixture_of_other_formulas": [{"formula": "NaCl", "space_group": "Fm-3m", "share_of_atoms": 0.4, "formation_energy_eV_per_atom": -2.086, "structure_is_from": "the Materials Project"}, {"formula": "TiCl3", "space_group": "P-1", "share_of_atoms": 0.4, "formation_energy_eV_per_atom": -1.892, "structure_is_from": "the Materials Project"}, {"formula": "LiCl", "space_group": "Fm-3m", "share_of_atoms": 0.2, "formation_energy_eV_per_atom": -2.059, "structure_is_from": "the Materials Project"}], "energy_above_that_mixture_meV_per_atom": 13}, "notes_on_the_results": {"notes": ["The lowest orders that were compared lie within 1 meV per magnetic atom of each other, so in this method the crystal would order only below about 10 K, if at all, unless other pairs of spins couple more strongly.", "The crystal's structure is within 0.1 Å of space group R3.", "The crystal's relaxation began in space group R3 with 10 atoms in the primitive cell, and didn't keep that symmetry.", "Through its 6 Cl, Na1 shares a face with 1 Li, edges with 3 Ti, and corners with 6 Na (Na–Cl–Na 116 to 122°) and 3 Li. Through its 6 Cl, Na2 shares a face with 1 Ti, edges with 3 Li, and corners with 6 Na (Na–Cl–Na 116 to 122°) and 3 Ti. Through its 6 Cl, Li shares a face with 1 Na, edges with 3 Na, and corners with 3 Na and 6 Ti. Through its 6 Cl, Ti shares a face with 1 Na, edges with 3 Na, and corners with 3 Na and 6 Li.", "The magnetic order is undecided, since the lowest states are too close to rank with confidence.", "The gap depends on the order: in r²SCAN+U and on the same k-points, another state, with opposed spins and no net moment, has a gap that is 0.08 eV wider.", "Occupations of the d shells' natural orbitals, out of 1 for each spin, with U = 1.4 eV on Ti: Ti, majority 0.99, 0.26, 0.23, 0.10 × 2 and minority 0.23, 0.21, 0.09, 0.08, 0.06.", "The electrons with a U may settle in several states, and this is the lowest that a search found in this cell. The orbitals with a U have less symmetry than the starting structure, and the atoms were free to follow.", "The band gap is indirect, from a point near k = (0.35, 0.33, 0.64) to the zone-boundary point k = (0.5, 0.5, 0.5). Both edges of the gap belong to the majority spin. The least direct gap within one spin lies at the zone-boundary point k = (0.5, 0.5, 0.5). Here k is in the reciprocal axes of the conventional cell."]}, "run_times": {"relaxation_and_ground_state": ["The learned potential PET-MAD, first guess at the structure, which DFT may not use (10 atoms): 7 s on 4 vCPUs (AMD EPYC).", "r²SCAN+U single point (10 atoms, 50 k-points, spin-polarised): 21 s on 4 vCPUs (Intel Xeon).", "r²SCAN+U search for the lowest filling of the orbitals, 3 runs (10 atoms, spin-polarised, light settings): from 22 s (12 k-points) to 2.8 min (16 k-points) on 4 vCPUs (Intel Xeon), summing to 4.5 min.", "r²SCAN+U single point, 12 runs (10 atoms): from 11 s (3×3×3 k-mesh, spin-polarised, light settings) to 55 s (48 k-points, spin-polarised) on 4 vCPUs (Intel Xeon), summing to 5.3 min.", "r²SCAN+U single point, 8 runs (20 atoms, spin-polarised): from 8 s (24 k-points, light settings) to 60 s (105 k-points) on 16 vCPUs (Intel Xeon), summing to 2.5 min.", "r²SCAN+U relaxation, 5 runs (10 atoms, spin-polarised): from 25 s (50 k-points, 5 steps) to 77 s (48 k-points, 8 steps) on 16 vCPUs (Intel Xeon), summing to 3.9 min.", "r²SCAN+U single point with band energies, 2 runs (10 atoms, 210 k-points, spin-polarised): 28 s (bands at 39 k-points) and 40 s (bands at 157 k-points) on 16 vCPUs (Intel Xeon).", "Together these used 2.7 vCPU-hours."]}}